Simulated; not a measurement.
{"formula": "Ca3GeSi2O9", "space_group": "P-1", "property": "band gap under pressure", "method": {"name": "r²SCAN, from cells of slightly less and more volume with the shape and atoms relaxed, at 0 K", "program": "dft", "known_error": "In our tests of r²SCAN on nine mostly stiff crystals without moments, the gap's dE/d ln V was on average 1.0 eV from the measured one and its dE/dP 7 meV per GPa, though a soft crystal's error per GPa can be many times that."}, "notes": ["The remaining notes are on the crystal's structure and ground state.", "The gap in r²SCAN is typically 20 to 30% too narrow, by our tests."], "values": {"gap_slope_with_pressure_meV_per_GPa": 35.7, "gap_slope_with_log_volume_eV": -3.36, "least_direct_gap_slope_with_log_volume_eV": -3.9, "hydrostatic_bulk_modulus_GPa": 94.1}, "structure": {"cell": {"a": 7.141, "b": 7.398, "c": 7.987, "alpha": 103.35, "beta": 95.09, "gamma": 90.45}, "sites": [["Ca", "2i", 0.0323, 0.2564, 0.0067], ["Ca", "2i", 0.2659, 0.9206, 0.7099], ["Ca", "2i", 0.2668, 0.4319, 0.7074], ["Ge", "2i", 0.2279, 0.109, 0.3183], ["Si", "2i", 0.2265, 0.5522, 0.3191], ["Si", "2i", 0.4436, 0.7722, 0.1017], ["O", "2i", 0.0228, 0.0333, 0.1874], ["O", "2i", 0.0334, 0.5671, 0.2013], ["O", "2i", 0.238, 0.1259, 0.5347], ["O", "2i", 0.2305, 0.6358, 0.5229], ["O", "2i", 0.2738, 0.3306, 0.2801], ["O", "2i", 0.2989, 0.7237, 0.9304], ["O", "2i", 0.3323, 0.2362, 0.9064], ["O", "2i", 0.4024, 0.6383, 0.2368], ["O", "2i", 0.4158, 0.9874, 0.2156]], "relaxed_in": "r²SCAN", "starting_structure": "a calculated one from the Materials Project"}, "ground_state": {"method": "r²SCAN", "program": "dft", "energy_above_hull_meV_per_atom": 10, "band_gap_eV": 5.12, "magnetic_order": "none"}, "notes_on_the_results": {"notes": ["With 2% less and more volume (steps of 0.02 in ln V), and the shape and atoms relaxed, the pressure changes by +1.94 and −1.82 GPa, which is a bulk modulus of 94.1 GPa. Each 1% of volume changes a by 0.36%, b by 0.27% and c by 0.40%, and the angles too.", "The r²SCAN gap changes by +67 meV when squeezed and by −67 meV when stretched, so dE/d ln V is −3.36 eV and dE/dP is 35.7 meV per GPa.", "The least direct gap changes by +78 meV when squeezed and by −78 meV when stretched, so its dE/d ln V is −3.90 eV and its dE/dP is 41.4 meV per GPa."]}, "run_times": {"this_property": ["r²SCAN relaxation in a fixed cell, 9 runs (30 atoms, 96 k-points): from 27 s (2 steps) to 81 s (6 steps) on 16 vCPUs, summing to 7.5 min.", "r²SCAN single point with band energies, 3 runs (30 atoms, 24 k-points): from 12 s (bands at 53 k-points) to 26 s (bands at 49 k-points) on 16 vCPUs, summing to 56 s.", "Together these used 2.3 vCPU-hours."]}}